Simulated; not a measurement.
{"material": "amorphous Si₆₇Al₃₃ oxide", "nominal_atomic_percent": {"Al": 11.64, "O": 64.73, "Si": 23.63}, "how_its_cells_were_made": "The learned potential PET-MAD-S 1.6 cooled 6 melts of about 102 atoms (starting temperature 3900 to 4500 K) at 87 to 98 K/ps, with its pressure corrected to DFT's, to 45% of their starting temperature, and then to 300 K in a few ps. VASP, in r²SCAN+rVV10 without spin, then relaxed each glass's atoms and volume at 0 K. Springs kept the hot anions from pairing. So fast a quench leaves more disorder than a real glass has, and the composition may really crystallise or unmix.", "cell": "Number 1 of 6. One cell's values scatter about the glass's.", "atoms_in_the_cell": {"Al": 12, "O": 66, "Si": 24}, "structure": {"method": "A learned potential's quench, last relaxed in r²SCAN+rVV10 by our DFT code.", "cubic_cell_side_angstrom": 11.142, "positions_angstrom": {"Al": [[1.27, 4.13, 7.0], [8.44, 3.82, 2.77], [9.69, 8.46, 6.35], [10.38, 6.55, 8.94], [2.93, 2.25, 8.81], [4.61, 8.27, 3.11], [8.36, 2.7, 0.23], [8.69, 8.44, 10.57], [6.92, 1.43, 3.11], [11.06, 2.35, 9.52], [0.86, 9.24, 7.51], [1.07, 10.96, 10.07]], "O": [[2.96, 0.71, 4.87], [9.88, 9.69, 10.62], [0.37, 5.84, 3.39], [7.86, 10.87, 9.57], [11.08, 3.31, 7.92], [0.75, 5.85, 9.44], [10.69, 7.88, 7.71], [7.81, 2.44, 1.97], [5.48, 5.53, 5.12], [7.77, 8.86, 0.83], [7.85, 8.0, 9.12], [9.23, 2.97, 9.49], [7.38, 1.94, 4.71], [10.12, 7.37, 4.84], [5.33, 7.61, 11.13], [1.03, 0.71, 6.65], [9.7, 1.2, 5.67], [7.29, 5.96, 0.12], [10.74, 9.89, 6.18], [2.6, 4.09, 8.35], [8.62, 3.26, 6.78], [3.43, 1.44, 7.41], [9.39, 3.52, 4.21], [5.49, 10.15, 10.79], [7.6, 11.07, 2.6], [2.76, 6.02, 2.22], [3.65, 8.81, 1.46], [1.67, 1.49, 9.67], [1.11, 8.01, 1.81], [1.32, 9.67, 9.04], [2.16, 9.92, 3.12], [5.58, 0.96, 9.29], [2.58, 1.16, 2.34], [1.96, 3.02, 5.89], [3.59, 6.76, 6.52], [2.3, 9.09, 6.61], [6.75, 2.92, 10.69], [9.34, 5.37, 8.22], [0.49, 0.42, 4.09], [1.58, 10.36, 0.5], [9.06, 4.32, 1.01], [4.92, 4.7, 7.38], [9.12, 1.13, 0.27], [0.52, 5.46, 6.15], [4.05, 8.56, 4.65], [6.1, 7.12, 7.26], [5.6, 6.9, 2.94], [10.6, 0.6, 9.46], [6.03, 9.62, 8.2], [8.41, 8.8, 3.38], [0.39, 3.49, 10.71], [4.39, 3.08, 9.51], [9.1, 6.57, 2.2], [4.44, 1.69, 0.45], [5.19, 1.5, 2.93], [2.66, 4.78, 11.05], [0.46, 5.68, 0.9], [4.95, 5.63, 9.66], [6.97, 4.67, 3.02], [9.58, 6.83, 10.7], [7.74, 6.56, 4.52], [3.48, 3.48, 2.18], [8.05, 8.73, 6.6], [1.68, 7.42, 4.81], [5.81, 9.31, 2.2], [4.99, 5.15, 1.01]], "Si": [[8.76, 2.5, 5.31], [6.4, 5.87, 3.86], [0.45, 6.42, 4.89], [7.01, 8.35, 7.78], [11.01, 0.31, 5.6], [5.07, 6.09, 6.56], [9.43, 3.78, 8.07], [1.18, 6.42, 2.11], [3.46, 4.83, 1.34], [6.26, 10.65, 9.41], [2.05, 0.32, 3.6], [8.81, 5.9, 0.71], [4.18, 4.55, 8.77], [3.98, 1.95, 2.02], [2.95, 8.01, 5.68], [5.7, 6.05, 11.05], [7.53, 9.56, 2.25], [5.15, 9.01, 0.68], [1.05, 4.92, 10.73], [2.42, 1.5, 6.18], [2.02, 9.34, 1.62], [5.44, 2.13, 10.4], [8.86, 7.28, 3.65], [9.3, 0.02, 10.31]]}}, "density": {"method": "The volume that VASP's r²SCAN+rVV10 gave after the learned potential's quench.", "known_error": "It was 4% from the measured density (root mean square) in 45 oxide glasses and dense films.", "g_per_cm3": 2.47}, "thermal_conductivity": {"method": "Calculated by the harmonic theory of Allen and Feldman, in r²SCAN+rVV10 without spin, by our plane-wave PAW DFT code. That relaxed the cell's atoms again at its volume, to 0.003 eV/Å, and found its force constants by perturbation theory, at 500 eV and Γ. They were interpolated to 4×4×4 wavevectors, with the long-ranged forces of the Born charges. A mode's diffusivity sums its couplings to the others by the heat flux, and we gave that sum's delta function a Gaussian's standard deviation of 1.5 meV, which is four spacings of the lower half of the modes. The modes have Bose–Einstein statistics, and the structure is frozen at every temperature. Anharmonicity, the long free paths of sound waves, any electrons' heat and a film's interfaces are left out.", "known_error": "It usually reads low, and it failed its check on films. For about 55 bulk oxide glasses at room temperature, it gave a median 0.8 of the measured value, and 0.65 to 1.1 for eight in ten. About a quarter of those were measured as diffusivities, which we multiplied by our own heat capacities. For 19 oxide and nitride films the median was 0.8 too, but that range was 0.5 to 1.6, and it predicted the changes between one laboratory's films no better than assuming none. In–Zn and In–Ga–Zn oxides read 0.45 to 0.75, and no oxide of Hf or Zr could be checked. Other temperatures are nearly unchecked, and the cold values can be much lower still, as Si₃N₄'s was at 100 K.", "at_300_k_w_per_m_k": 0.962, "along_x_y_and_z_at_300_k_w_per_m_k": [0.869, 1.08, 0.941], "by_temperature_w_per_m_k": {"100 K": 0.453, "150 K": 0.647, "200 K": 0.786, "250 K": 0.887, "300 K": 0.962, "400 K": 1.07, "500 K": 1.13, "600 K": 1.17}}, "dielectric_response": {"method": "Perturbation theory in r²SCAN+rVV10 by our DFT code, on a shifted 2×2×2 mesh, with the ions' part from the harmonic modes at Γ. One soft mode can dominate that part in a cell.", "known_error": "These weren't themselves checked against measurements. In 356 oxide cells both constants were a median 2% above those of a method in VASP, whose static constant erred by about 25% against measured oxides. That one was 1.6 to 1.8 times too high for five of nine films with much La or Zr, and only 0.4 to 0.6 of the four highest measured constants, those of Nb₂O₅, SrTa₂O₆, LaLuO₃ and a bismuth borate.", "electronic_dielectric_constant": 2.34, "static_dielectric_constant": 5.07, "mean_born_charges_e": {"Al": 2.7, "O": -1.65, "Si": 3.2}}, "run_times": ["r²SCAN+rVV10 relaxation, perturbation theory with a field and Allen–Feldman sums in our DFT code (102 atoms): 419 s on 16 vCPUs (AMD EPYC)."]}